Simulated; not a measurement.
{"formula": "Na2PbI4", "space_group": "Cmmm", "property": "point defect", "of": {"defect": "Li on Pb's site"}, "method": {"name": "HSE06 supercell at one k-point, with the atoms held where r²SCAN+rVV10 left them after a search in PBEsol, and corrected for its size", "program": "VASP 6.6.1, with our DFT code for the band gap and the permittivities, and pydefect 0.10.1 for the correction", "known_error": "Only two deep acceptors' levels were checked, which were 0.06 and 0.13 eV deeper than measured; it binds localised holes less deeply than our study in r²SCAN, by up to 2 eV in the widest gaps."}, "notes": ["Charges from +1 to −1 were calculated, in a supercell of 56 atoms whose images lie 12.8 Å apart. There, at one mean-value k-point, away from Γ, VASP relaxed eight defect structures with PBEsol, and then, with r²SCAN+rVV10, the best at each charge that the defect held. A relaxation stops, often at its first step in the second functional, once it is predicted to gain under 4 meV more in the first or 8 meV in the second, and that gain is counted. One that runs out of steps may have up to 50 meV left. The size correction (after Kumagai and Oba) uses a static permittivity of 6.7 to 13.7 by axis.", "Only the nearest neighbours are listed, so longer bonds may be left out.", "In such a compound of Pb, HSE06's gap may be too wide as well as too narrow, and the levels' depths err with it.", "The remaining notes are on the crystal's structure and ground state.", "Without spin–orbit coupling, the gap in r²SCAN+rVV10 of a halide of Tl or Pb is typically about 10% too narrow.", "With spin–orbit coupling a gap in r²SCAN+rVV10 is usually too narrow, so it needn't be nearer the real one than the gap without."], "caution": "Some of these results are doubtful; see the notes after them.", "structure": {"cell": {"a": 8.981, "b": 12.824, "c": 4.543}, "sites": [["Na", "4e", 0.25, 0.25, 0], ["Pb", "2c", 0.5, 0, 0.5], ["I", "4g", 0.2434, 0, 0], ["I", "4j", 0, 0.2481, 0.5]], "relaxed_in": "r²SCAN+rVV10", "starting_structure": "a calculated one from the Alexandria database"}, "values": {"host_band_gap_eV": 3.57, "stable_charges": [0, -1], "further_charges_may_be_stable": true, "transition_levels": [{"charges": "0/-1", "above_valence_band_eV": null, "below_conduction_band_eV": null}]}, "ground_state": {"method": "r²SCAN+rVV10", "program": "our DFT code", "energy_above_hull_meV_per_atom": 2, "magnetic_order": "none"}, "notes_on_the_results": {"notes": ["VASP then ran HSE06 on three of the defect's structures and on the perfect cell, with the atoms held. Those are the states that were stable in r²SCAN or might become so, and the hybrid hasn't tested any other charge. The valence-band top is the perfect cell's highest level, moved by r²SCAN's step from its k-point to the true top, and the gap of 3.6 eV is HSE06's by our DFT code. These values leave out spin–orbit coupling, which narrows the ground state's gap by 0.64 eV.", "As the Fermi level rises through the gap, the defect's charge goes from 0 to −1. (0/−1) isn't settled: at a charge of 0, the study in r²SCAN, with self-interaction taken out, traps its hole, and the hybrid binds it less than that study does, and by under 0.6 eV if at all, on a structure from that study. It isn't known whether the defect can turn positive.", "Counting from the valence-band top, the study from r²SCAN+rVV10's energies, in the same gap, has (0/−1) at 0.69 eV. That study's energy at a charge of 0 isn't plain r²SCAN's, whose self-interaction tends to spread a carrier. The trapped hole's energy is taken from its orbital, as calculated in the same structure without that carrier.", "At a charge of −1, it has 6 I at 3.05 to 3.08 Å, where Pb had 6 I at 3.23 Å.", "With self-interaction taken out, the study in r²SCAN traps a hole 0.69 eV from the valence-band top, at a charge of 0. Methods can differ by half an eV or more on such a carrier, even on one structure.", "These further numbers aren't settled. A state at a charge of 0 isn't counted, since a carrier is bound less than in r²SCAN with its self-interaction taken out. If it is counted, then by HSE06's own states, at 0 and −1, (0/−1) lies 0.26 eV above the valence-band top.", "No starting structure put a second hole into the first one's distortion, so a state with two may lie lower than any here, which would deepen its level or add one."]}, "run_times": {"this_property": ["Our DFT code, r²SCAN single point, 2 runs (7 atoms): 7 s (32 k-points) and 9 s (144 k-points) on 4 vCPUs (Intel Xeon).", "Our DFT code, r²SCAN single point with band energies, 3 runs (7 atoms): from 6 s (105 k-points, bands at 4 k-points) to 9 s (32 k-points, bands at 64 k-points) on 4 vCPUs, summing to 22 s.", "Our DFT code, HSE06 single point with band energies (7 atoms, 36 k-points, bands at 5 k-points): 66 s on 16 vCPUs (Intel Xeon).", "Our DFT code, r²SCAN DFPT Γ-point phonons, permittivity and Born charges with their ground state (7 atoms, 32 k-points, 150-point k-mesh for the density and further k-points of its own for the field's response): 26 s on 16 vCPUs (Intel Xeon).", "pydefect, finite-size charge corrections, 17 runs: 2 to 4 s each on 4 vCPUs, summing to 44 s.", "Its runs, timed or not, include those on the perfect crystal, and the semilocal search for the defect's structures."]}}